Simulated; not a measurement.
{"formula": "Ag2USb2S6", "space_group": "C2/m", "property": "effective masses", "method": {"name": "r²SCAN without spin–orbit coupling or phonons, as the bare bands' conductivity masses, averaged over each edge's carriers at 300 K", "program": "The DFT code and BoltzTraP2 26.3.1"}, "notes": ["A carrier's mass is the harmonic mean over directions.", "The distance to the next band is the least at one k-point, among the states within 0.1 eV of the edge.", "The masses are averaged over magnetic domains.", "The moments are held in their order, which a real crystal may have lost at 300 K. Another order, even of nearly the same energy, can halve or double a heavy mass.", "In reality an actinide's 5f bands are much changed by spin–orbit coupling and by correlation, which are left out, so the figures for any edge that is made of them are only a rough guide.", "The remaining notes are on the crystal's structure and ground state.", "A partly filled 5f shell has several states in r²SCAN, and a calculation can end in one that is up to 0.1 eV per atom above the lowest, with another gap and another ranking of the magnetic orders.", "The ground state's moments on uranium are the spins alone, without the orbital moments that spin–orbit coupling brings. The real moments on uranium, and their order, may be quite different, or they may vanish.", "r²SCAN puts the filled 5f levels of uranium too high and the empty ones too low, so the real gap may be much wider than r²SCAN's.", "With spin–orbit coupling a gap in r²SCAN is usually too narrow, so it needn't be nearer the real one than the gap without.", "r²SCAN can choose the wrong magnetic order, or give one to a crystal that really has none."], "caution": "Some of these results are doubtful; see the notes after them.", "values": {"electron_mass_mₑ": 11, "electron_masses_by_direction_mₑ": {"along b": 7.8, "at 2° from a": 8.9, "at 2° from the normal to the ab plane": 37}, "electron_density_of_states_mass_mₑ": 9.5, "effective_density_of_conduction_states_at_300_K_per_cm3": 7.4e+20, "distance_to_the_next_conduction_band_of_its_spin_eV": 0.03, "hole_mass_mₑ": 1.7, "hole_masses_by_direction_mₑ": {"along a": 0.73, "normal to the ab plane": 3.9, "along b": 7.3}, "hole_density_of_states_mass_mₑ": 1.9, "effective_density_of_valence_states_at_300_K_per_cm3": 6.3e+19, "distance_to_the_next_valence_band_of_its_spin_eV": 0.03}, "structure": {"cell": {"a": 6.978, "b": 12.166, "c": 6.473, "beta": 103.92}, "sites": [["Ag", "4g", 0, 0.126, 0], ["U", "2c", 0, 0, 0.5], ["Sb", "4h", 0, 0.3242, 0.5], ["S", "4i", 0.2643, 0, 0.2644], ["S", "8j", 0.2144, 0.1707, 0.732]], "relaxed_in": "r²SCAN", "starting_structure": "a calculated one from the Alexandria database"}, "ground_state": {"method": "r²SCAN", "program": "dft", "energy_above_hull_meV_per_atom": 56, "magnetic_order": "antiferromagnetic"}, "notes_on_the_results": {"notes": ["The gap of these bands, 0.85 eV, is well under HSE06's, 1.53, so their edges may be other states than the real ones, or have other shapes.", "The magnetic cell is twice as large as the crystal's primitive cell. That folds the bands, so the next band can be the same one, brought from another wavevector."], "on_the_method": {"known_error": "We have no test on magnets or on bands as narrow as its electrons', whose masses depend strongly on the functional, and whose real carriers often hop as small polarons."}}, "run_times": {"this_property": ["r²SCAN single point with band energies, 6 runs (22 atoms, 96 k-points, spin-polarised): from 78 s (bands at 1 k-point) to 3.5 min (bands at 320 k-points) on 16 vCPUs, summing to 14 min.", "BoltzTraP2, band interpolation and Boltzmann transport (22 atoms, 16 bands, 597 irreducible k-points): 14 s on 4 vCPUs (Intel Xeon).", "Together these used 3.9 vCPU-hours."]}}